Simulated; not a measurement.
{"formula": "Ba3Sc2PuO9", "space_group": "P-3m1", "property": "Bader charges", "method": {"name": "r²SCAN+U (U = 1 eV on Pu), with Bader's analysis of the density", "program": "our DFT code", "known_error": "In our tests on over 100 crystals, our DFT code's and VASP's mean charges of an element differed by 0.01 e in the median, and by about 0.3 e at most, in perchlorates, where our DFT code's match a calculation with all the electrons."}, "notes": ["Sites are numbered by element in the order of the structure's list, and are given only where an element's atoms differ by 0.05 e or more.", "A Bader charge is not an oxidation state: in a salt it's usually smaller, and in an alloy it also counts how the atoms share the space.", "Our own script averages the atoms' charges, and gives any maximum of the density on a bond between two like atoms of a non-metal or metalloid to those atoms.", "The values leave out spin–orbit coupling.", "The remaining notes are on the crystal's structure and ground state.", "With spin–orbit coupling a gap in r²SCAN+U is usually too narrow, so it needn't be nearer the real one than the gap without.", "r²SCAN+U can choose the wrong magnetic order, or give one to a crystal that really has none."], "caution": "The crystal's structure or ground state is in some doubt; see the notes after the results.", "values": {"mean_charges_e": {"Ba": 1.59, "Sc": 2.07, "Pu": 2.62, "O": -1.28}, "charges_of_unlike_sites_e": {"O1": -1.39, "O2": -1.22}, "mean_basin_volumes_Å3": {"Ba": 22.7, "Sc": 8.3, "Pu": 13.2, "O": 13.8}}, "structure": {"cell": {"a": 5.917, "c": 7.321}, "sites": [["Ba", "1a", 0, 0, 0], ["Ba", "2d", "1/3", "2/3", 0.3176], ["Sc", "2d", "1/3", "2/3", 0.8489], ["Pu", "1b", 0, 0, 0.5], ["O", "3e", 0.5, 0, 0], ["O", "6i", 0.1638, 0.8362, 0.6638]], "relaxed_in": "r²SCAN+U (U = 1 eV on Pu)", "starting_structure": "a calculated one from the Alexandria database"}, "ground_state": {"method": "r²SCAN+U", "program": "our DFT code", "energy_above_hull_meV_per_atom": 0, "magnetic_order": "ferromagnetic", "kind_of_order_is_decided_in_this_method": false}, "notes_on_the_results": {"notes": ["The remaining notes are on the crystal's structure and ground state.", "The ground state's moments on plutonium are the spins alone, without the orbital moments that spin–orbit coupling brings. The real moments on plutonium, and their order, may be quite different, or they may vanish.", "The magnetic order is undecided, since the lowest states are too close to rank with confidence."]}, "run_times": {"this_property": ["Our DFT code, r²SCAN+U single point with Bader charges (15 atoms, 288 k-points, spin-polarised): 32 s on 16 vCPUs (Intel Xeon)."]}}